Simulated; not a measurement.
{"film": "amorphous Ga–Zn oxide (Ga:Zn = 1:5)", "defect": "one Cl in place of an O", "method": "Plane-wave PAW DFT in our DFT code, at the one k-point (¼, ¼, ¼) and at the film's own fixed lattice. r²SCAN found the structures, with the middle of a smooth cutoff at 330 eV in the searches and then at 540 eV. HSE06, DD-PBE0 and HISS are single points at those structures, at 510 eV. DD-PBE0 has 1/ε∞ = 0.288 of exact exchange, by the film's calculated ε∞, and HISS is a double range-separated hybrid. An even number of electrons was relaxed without spin, and then tested for a lower magnetic state in r²SCAN, but not in the hybrids. \"HSE06, relaxed\" is no single point, but has each structure converged again in HSE06. At each charge DFT relaxed starting structures about the site. Where a first round of those gave a form of the wanted sort, with an even number of electrons, a learned potential proposed more. The lowest form of that sort was taken, which needn't be the lowest in the cell. Where hops were searched, it then settled, step by step, into any lower minimum that it reaches with its charge kept, either over less than 0.2 eV or, if that minimum is no hop away, by a way no higher than its lowest hop. The film wasn't annealed about it. At +1 it's the ion Cl⁻ at the chosen O's site, or within 2.5 Å of it. At −1, r²SCAN searched for a form that traps two further electrons on metals, of which one lies within 4.2 Å of that site or of the ion. Where there is none, or the level (+1/−1) lies over the conduction edge, it's a shallow donor as far as this search shows, and any such trap is at most metastable. Its starts had the ion at or beside its site, so that form and level are for an ion that has had no time to diffuse away. Parting into a neutral vacancy and a distant ion is often lower, and is estimated apart, where both were calculated. That adds the vacancy's formation energy to that of the added ion that is its cell's lowest in r²SCAN, with no interaction or barrier. Charge 0 wasn't searched, since all three traps of one electron that we tested gave it to the band in a larger cell. A formation energy has the Fermi level at the same method's conduction edge, counts Cl from ½Cl₂ and O from ½O₂ at rest, and has Kumagai and Oba's correction for a charge's images. A level (q/q′) is the Fermi level at which those charges' lowest forms tie. Unless they say otherwise, levels are counted from the same method's conduction edge in the perfect cell, with its atoms at rest, so a positive one is in the band. The valence edge is that cell's highest filled level, and a level under it means that the holes would rather be in the band. Two charges' forms may lie at different places, and what is calculated from both then includes the energy of that move. A site that has no such form, as one that traps nothing, has no value. Two sites that lead to one form count once. Each quantity is over the sites that have it in all the methods shown, if there are at least four, and a method that lacks over a fifth of its sites isn't shown. Any groups are by the metals about the defect's anion, or for a level or a filling about the O that was taken out.", "film's_making": "The film is modelled by 7 cubic, periodic and stoichiometric cells of 150 atoms, with no surface and no hydrogen of their own. A learned potential cooled each from a melt, at 30 K/ps from 1,900 to 700 K, at no pressure. Most compositions were cooled more slowly, but those like this one then tend to crystallise. 1 more of this film's cells was dropped for beginning to crystallise. r²SCAN relaxed the cells to zero pressure, though a cube keeps a shear stress of about 1 GPa, and aged them: it put a vacancy (neutral, and +2) or a proton at each O, or a hydride beside each metal atom, relaxed, undid that and relaxed again, and kept any form that was over 0.04 eV lower with no O–O or metal–metal bond. A wider search can still find lower ones. A sputtered or ALD film isn't made so, and its structure may differ.", "known_errors": {"levels": "At 30 sites of ten such defects in three compositions, r²SCAN's search was repeated with up to twice the starts and other random shakes. Of their 55 forms, 51 kept their energy within 0.05 eV. The other four differed by 0.3 to 0.5 eV (20 to 35% of r²SCAN's mean gap), two each way, so a search can miss a lower form. The two that fell were among the five traps beside F or Cl, so the level (+1/−1) may well be too high, there by 0.15 eV. In cells four times as large, relaxed again in r²SCAN at the lower cutoff and with no new search, 55 formation energies moved by 0.13 eV, and 39 levels by 0.12 (root mean squares; both about 9% of that gap). Those of charged added O, of two holes and of two trapped electrons moved by up to 0.5. At the same structures, 16 r²SCAN levels differed in VASP by 0.04 eV, and 47 formation energies by 0.08 (root mean squares; 3 and 6% of that gap). At 15 sites this defect's formation energy at +1 was higher there, by 0.13 eV (9%) on average, for a reason that we haven't traced. From each method's conduction edge, 27 two-electron levels of added O, and of N, F or Cl in an O's place, lay on average 0.60 eV higher in r²SCAN than in the RPA with G₀W₀'s edge, and 0.42 higher in HSE06 (20 and 14% of G₀W₀'s gap). DD-PBE0's and HISS's differed from the RPA's by 2 and 4% of it (root mean squares)."}, "lab_check": {"levels": "No energy or level of this defect in an amorphous film was compared with a measurement, so those and their trends with composition are unchecked. In crystals, the enthalpies of making ZnCl₂, GaCl₃ and InCl₃ from their metals' oxides and Cl₂, with O₂ given off, were compared with measured ones, at 298 K and with r²SCAN's harmonic modes. HSE06's were 0.06 eV off for each Cl (a root mean square; 25% of these small enthalpies), within our bar of 0.2 eV, r²SCAN's 28%, DD-PBE0's 24% and HISS's 9%. HSE06's changes between metals were off by 12% of the measured changes, within our bar of 50%. None has dispersion, which would lower these open crystals, so errors may cancel there. HSE06's gap of amorphous InGaZnO₄ is 21% under measured ones, and DD-PBE0's and HISS's are 8 to 9% over."}, "density_g/cm³": 5.27, "sites": "7 in 7 cells, each an O that was chosen at random, apart from its cell's others", "of_which_are_in_a_lower_form_of_their_cell,_to_which_the_defect_led,_and_needn't_be_typical": 1, "of_which_had_their_hops_searched,_and_so_could_settle_lower": 7, "the level (+1/−1) from the conduction edge, in eV": {"sites": 7, "note": "At 4 of the 7 the trap is shallow in r²SCAN, and a larger cell may not hold it."}, "the Fermi level at which the ion at charge +1 would take two electrons and part into a neutral vacancy and a distant ion, from the conduction edge, in eV": {"sites": 6}, "the energy of filling the same site's vacancy from ½Cl₂, from charge 0 to +1, with electrons at the conduction edge, in eV": {"sites": 6}, "the energy of filling the same site's vacancy from ½Cl₂, from charge +2 to +1, with electrons at the conduction edge, in eV": {"sites": 6}}